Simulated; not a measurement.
{"film": "amorphous In–Ga–Zn oxide (In:Ga:Zn = 1:1:4)", "defect": "one added F", "series": "Added F atoms in amorphous In–Ga–Zn oxide (In:Ga:Zn = 1:1:4), from site to site", "method": "Plane-wave PAW DFT in our DFT code, at the one k-point (¼, ¼, ¼) and at the film's own fixed lattice. r²SCAN found the structures, with the middle of a smooth cutoff at 330 eV in the searches and then at 540 eV. HSE06, DD-PBE0 and HISS are single points at those structures, at 510 eV. DD-PBE0 has 1/ε∞ = 0.272 of exact exchange, by the film's calculated ε∞, and HISS is a double range-separated hybrid. An even number of electrons was relaxed without spin, and then tested for a lower magnetic state in r²SCAN, but not in the hybrids. \"HSE06, relaxed\" is no single point, but has each structure converged again in HSE06. At each charge DFT relaxed starting structures about the site. Where a first round of those gave a form of the wanted sort, with an even number of electrons, a learned potential proposed more. The lowest form of that sort was taken, which needn't be the lowest in the cell. Where hops were searched, it then settled, step by step, into any lower minimum that it reaches with its charge kept, either over less than 0.2 eV or, if that minimum is no hop away, by a way no higher than its lowest hop. The film wasn't annealed about it. Only the ion F⁻ was searched, between the film's atoms or in the place of an O that it pushes out. The first starts lay within about 3.5 Å of the chosen O, and were followed wherever they relaxed to. A formation energy has the Fermi level at the same method's conduction edge, counts F from ½F₂ at rest, and has Kumagai and Oba's correction for a charge's images. The edges are from a 2×2×2 mesh through Γ. Electrons that spread over more than a quarter of the atoms are the band's, and give no value. Atoms' charges and spins, lengths and harmonic wavenumbers are r²SCAN's, the last with all but the defect's own atoms held. A free energy adds the ideal gases, those atoms' modes and an O₂'s spin states, less the chosen O's three modes for each O of the film that those atoms include or replace, and no other change in the film's vibrations or edges. To see whether the glass itself had relaxed, each of r²SCAN's forms was undone and relaxed, which can miss a gain. A form one hop away wasn't, and may include one. It's the end of a hop that was recorded, and others may end lower. In, Ga and Zn count as bonded to O, F or N within 2.65, 2.35 and 2.5 Å, and to Cl within 0.35 more. Two anions are bonded within 2.1 Å, or 2.3 with Cl. A metal's count of O leaves out an added O₂. Its bond to O is broken or made if it passes that length by 0.15 Å on both sides. Coordinates are in Å from the middle of the defect's anions, or from the O that has most of a lone hole, as are a form's distances to the chosen site and to other forms. The film's change leaves out any atom that is added or taken out, with its bonds.", "film's_making": "The film is modelled by 6 cubic, periodic and stoichiometric cells of 156 atoms, with no surface and no hydrogen of their own. A learned potential cooled each from a melt, at 10 K/ps from 1,900 to 700 K, at no pressure. 2 more of this film's cells were dropped for beginning to crystallise. r²SCAN relaxed the cells to zero pressure, though a cube keeps a shear stress of about 1 GPa, and aged them: it put a vacancy (neutral, and +2) or a proton at each O, or a hydride beside each metal atom, relaxed, undid that and relaxed again, and kept any form that was over 0.04 eV lower with no O–O or metal–metal bond. A wider search can still find lower ones. A sputtered or ALD film isn't made so, and its structure may differ.", "known_errors": "At 30 sites of ten such defects in three compositions, r²SCAN's search was repeated with up to twice the starts and other random shakes. Of their 55 forms, 51 kept their energy within 0.05 eV. The other four differed by 0.3 to 0.5 eV (20 to 35% of r²SCAN's mean gap), two each way, so a search can miss a lower form. In cells four times as large, relaxed again in r²SCAN at the lower cutoff and with no new search, 55 formation energies moved by 0.13 eV, and 39 levels by 0.12 (root mean squares; both about 9% of that gap). Those of charged added O, of two holes and of two trapped electrons moved by up to 0.5. At the same structures, 16 r²SCAN levels differed in VASP by 0.04 eV, and 47 formation energies by 0.08 (root mean squares; 3 and 6% of that gap).", "lab_check": "No energy or level of this defect in an amorphous film was compared with a measurement, so those and their trends with composition are unchecked. In crystals, the enthalpies of making ZnF₂ and GaF₃ from their metals' oxides and F₂, with O₂ given off, were compared with measured ones, at 298 K and with r²SCAN's harmonic modes. HSE06's were 2.5% off (0.05 eV for each F; a root mean square), within our bar of 0.2 eV, r²SCAN's and DD-PBE0's 3%, and HISS's 6%. HSE06's gap of amorphous InGaZnO₄ is 21% under measured ones, and DD-PBE0's and HISS's are 8 to 9% over.", "cell": {"atoms": "In12 Ga12 Zn48 O84", "side_Å": 12.46, "film's_density_g/cm³": 5.7}, "site": "cell 3, site 145, an O that was chosen at random, apart from its cell's others", "cell's_gap_eV": {"r²SCAN": 1.22, "HSE06": 2.38, "DD-PBE0": 3.29, "HISS": 3.27, "HSE06, relaxed": 2.44}, "calculated_static_permittivity_in_the_correction": 12.2, "charges": [{"charge": "−1", "starting_structures": "45", "it_is": "a fluoride ion", "its_anions": [{"atom": "F", "its_metals_(and_how_many_O_each_has)": "Zn at 2.01 Å (3 O), In at 2.40 Å (5 O), Zn at 2.49 Å (4 O), In at 2.57 Å (5 O)", "Bader_charge_e": -0.83}], "from_the_chosen_site_Å": 4.71, "film's_change": {"furthest_move": "O by 1.33 Å", "move_over_0.5_Å": "2 O", "bonds_broken": "1 Zn–O"}, "atoms_within_3.5_Å_xyz": "F 0.00 0.00 0.00; Zn -0.50 -1.81 0.70; In -0.98 0.85 -2.01; Zn 2.01 0.43 -1.41; In 1.53 0.50 2.00; O -2.21 1.37 -0.46; O 0.26 -1.18 2.36; Zn -1.19 2.24 0.92; O 0.62 -0.38 -2.62; O 2.66 0.57 0.30; O 0.73 2.49 1.27; O 0.94 2.14 -1.71; O -0.30 -2.78 -0.87; O -2.31 -1.55 1.34; Ga 0.45 -2.20 -2.47; In -3.37 -0.49 -0.16", "its_own_atoms'_wavenumbers_cm⁻¹": [358, 245, 197], "formation_energy_eV": {"r²SCAN": -2.74, "HSE06": -2.7, "DD-PBE0": -3.13, "HISS": -3.36, "HSE06, relaxed": -2.73}, "of_which_the_images'_correction_in_r²SCAN_eV": 0.13, "to_add_for_a_free_energy_eV": {"against": "1 bar of F₂", "100 °C": 0.32}}], "note_on_the_runs": "A run of rough relaxations has up to four, with the time of all and the steps of the longest.", "run_times": ["rough r²SCAN relaxations of a search, in our DFT code, 13 runs (156 to 157 atoms): 61 to 945 s each on 4 vCPUs (AMD EPYC, Intel Xeon).", "relaxations with a learned potential, and not DFT (157 atoms): 6 s on one shared H100.", "r²SCAN relaxation and single point, in our DFT code (157 atoms): 185 s on 8 vCPUs (AMD EPYC).", "single points in HSE06, DD-PBE0, HISS, with the search for lower states, in our DFT code (157 atoms): 41 s on one H100.", "HSE06 relaxation and single point, in our DFT code (157 atoms): 37 s on one H100.", "r²SCAN force constants by finite differences, in our DFT code, 2 runs (156 to 157 atoms): 235 to 240 s each on 8 vCPUs (AMD EPYC, Intel Xeon).", "the molecule F₂ in each method, with its modes, in our DFT code (2 atoms): 183 s on 8 vCPUs (AMD EPYC).", "rough r²SCAN relaxations of a search, in our DFT code (156 atoms): 44 s on 8 vCPUs (AMD EPYC).", "r²SCAN relaxation and single point, in our DFT code (156 atoms): 13 s on one H200.", "single points in HSE06, DD-PBE0, HISS, with the search for lower states, in our DFT code (156 atoms): 42 s on one H200.", "HSE06 relaxation and single point, in our DFT code (156 atoms): 19 s on one H200.", "single points in r²SCAN, HSE06, DD-PBE0, HISS, with the search for lower states, in our DFT code (156 atoms): 111 s on one H200.", "single points in HSE06, with the search for lower states, in our DFT code (156 atoms): 31 s on one H200."]}